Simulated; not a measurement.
{"formula": "MgAg4Al", "space_group": "Amm2", "property": "optical response and colour of a metal", "method": {"name": "r²SCAN", "program": "dft", "known_error": "In our tests on 21 metals, its reflectance near 633 nm missed the measured one by 4 percentage points in the median, but by 19 to 28 in copper, TiN and AuAl₂, and in an earlier test by 38 in VN."}, "notes": ["The spectrum is that of independent particles, without local fields or spin–orbit coupling. The free electrons' damping isn't calculated, but taken as 0.1 eV. The transitions between bands are smeared by 0.1 eV, and their lifetimes, which would smooth peaks and dips, are left out.", "A reflectance is a flat surface's at normal incidence, and the colour is that of its mirror reflection in daylight. They and ε are means over polarisations. The film is free-standing and has that mean ε, and the sunlight is AM1.5G. The sphere is far smaller than the wavelength, and a value for a range is a mean over photon energy.", "r²SCAN puts the filled d bands of Ag too high, so any transitions from them begin too low, in a true metal by some tenths of an eV.", "The lowest plasmon is taken as the first energy at which ε₁ rises through zero with an ε₂ under 2, or under 5 if that zero is sharp. The strongest peak of energy loss can lie far higher. Over 8 eV ε₁ often grazes zero, so the plasmon can be many eV wide, and another zero could have counted. Its energy hasn't been tested against measurement."], "caution": "The crystal's structure or ground state is in some doubt; see the notes after the results.", "structure": {"cell": {"a": 4.168, "b": 3.919, "c": 12.501}, "sites": [["Mg", "2a", 0, 0, 0], ["Ag", "2a", 0, 0, 0.3314], ["Ag", "2a", 0, 0, 0.6643], ["Ag", "2b", 0.5, 0, 0.1649], ["Ag", "2b", 0.5, 0, 0.4887], ["Al", "2b", 0.5, 0, 0.822]], "relaxed_in": "r²SCAN", "starting_structure": "a calculated one from the Alexandria database"}, "values": {"unscreened_plasma_energy_of_free_electrons_eV": 7.9, "least_unscreened_plasma_energy_over_polarisations_eV": 7.46, "polarisation_of_plasmon_and_onset": "along b", "lowest_plasmon_eV": 8.07, "interband_onset_eV": null, "reflectance_percent": {"450 nm": 68, "550 nm": 69, "633 nm": 72, "650 nm": 73}, "permittivity_at_633_nm": {"ε1": -13, "ε2": 12}, "interband_ε2": {"0.5 eV": 70, "0.75 eV": 23, "1 eV": 13, "1.25 eV": 10, "1.5 eV": 8.6, "2 eV": 11, "3 eV": 6.8, "5 eV": 3.4}, "plasmonic_quality_−ε1/ε2_at_633_nm": 1.1, "colour_CIELAB": {"L*": 87, "a*": 3, "b*": 2, "C*": 3}, "sunlight_absorbed_by_an_opaque_piece_percent": 20, "daylight_through_a_10_nm_film_percent": 32, "width_of_hyperbolic_range_eV": 0.0, "absorption_of_a_small_sphere_in_water_um2_per_um3": {"400 to 700 nm": 19, "700 to 1350 nm": 2.3}, "mean_interband_ε2_from_800_to_2500_nm": 20}, "ground_state": {"method": "r²SCAN", "program": "dft", "energy_above_hull_meV_per_atom": 23, "magnetic_order": "none"}, "notes_on_the_results": {"notes": ["The free electrons' plasma energy is 7.90 eV (7.6 along a, 8.6 along b and 7.5 along c). The plasmon is given for light polarised along b, where the crystal conducts best. With the transitions between bands, the lowest plasmon lies at 8.07 eV, where that polarisation's ε₁ rises through zero and ε₂, with the free electrons' part, is 1.9.", "Up to 8 eV, the mean ε₂ of the transitions between bands has a local peak of 11 at 2.0 eV. For light polarised along b, the ε₂ of the transitions between bands is already over 1 at 0.3 eV, the lowest energy that is looked at, so no onset is given. A clear window, in which it stays under 1 just above the plasmon, is looked for only where the plasmon lies under 5 eV.", "At 633 nm, depending on the polarisation, it reflects 67% along a, 75% along b and 74% along c, a contrast of 8 points.", "The absorption of a small sphere of it in water has no strong, clear peak between 0.5 and 5 eV, but rises to 135 μm² per μm³ by 5 eV. The sphere's plasmon needs ε₁ near −3.5 and a small ε₂.", "The remaining notes are on the crystal's structure and ground state.", "The crystal's relaxation moved far from the starting structure."]}, "run_times": {"this_property": ["r²SCAN single point with independent-particle optics (6 atoms, 576 k-points, 77 bands, k·p interpolation between the k-points): 87 s on 4 vCPUs (AMD EPYC)."]}}